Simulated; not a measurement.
{"formula": "Sc12Fe6Sb", "space_group": "Im-3", "property": "electric field gradients and quadrupole couplings", "method": {"name": "r²SCAN", "program": "dft", "known_error": "In our tests on 74 crystals, none a known magnet or with a U, 83 quadrupole couplings lay typically 10% from the measured ones, but small ones can be far off, and in four salts with nearly degenerate d orbitals Fe's Mössbauer splittings were mostly 1.6 to 3 times too large."}, "notes": ["The gradients are for atoms at rest. Vzz is the tensor's principal value of largest size. A coupling is the size of eQVzz/h, for the isotope's tabulated quadrupole moment Q (Stone, IAEA, INDC(NDS)-0833, 2021).", "Spin–orbit coupling is left out, which can move the gradients at and beside Sb. In our tests it moved some heavy elements' by next to nothing, and Bi's in Bi₂Se₃ by over half.", "The gradients are those of the magnetic state, whose order, uneven filling of the orbitals or slight distortion can give a site a gradient or an asymmetry that the structure's symmetry forbids. Where it makes a site's atoms differ, the largest is given. An NQR line leaves out the hyperfine field of that order, which would split it.", "The remaining notes are on the crystal's structure and ground state.", "r²SCAN puts the magnetic metals Cr, Fe and Co too low in energy beside many of their compounds, so one that has been made can seem unstable, most of all where that element is among its competing phases.", "r²SCAN can give a metal moments that are too large, or that the real one lacks, and can choose the wrong order."], "caution": "Some of these results are doubtful; see the notes after them.", "values": {"sites": {"Sc": {"Vzz_1e21_V_per_m2": -3.16, "asymmetry": 0.55, "Vzz_axis": "at 80° to its shortest bond (to Fe)", "isotope": "45Sc", "quadrupole_coupling_size_MHz": 16.8, "highest_NQR_line_MHz": 3.49}, "Fe": {"Vzz_1e21_V_per_m2": -4.34, "asymmetry": 0.28}, "Sb": {"Vzz_1e21_V_per_m2": 0.0}}}, "structure": {"cell": {"a": 9.097}, "sites": [["Sc", "24g", 0, 0.1973, 0.2943], ["Fe", "12e", 0.1168, 0, 0.5], ["Sb", "2a", 0, 0, 0]], "relaxed_in": "r²SCAN", "starting_structure": "a calculated one from the Alexandria database"}, "ground_state": {"method": "r²SCAN", "program": "dft", "energy_above_hull_meV_per_atom": 106, "magnetic_order": "ferromagnetic"}, "notes_on_the_results": {"notes": ["At Fe, a coarser mesh of k-points may change the gradient by up to a quarter, or by 0.04 × 10²¹ V/m² where it is small."]}, "run_times": {"this_property": ["r²SCAN single point with electric field gradients, 2 runs (19 atoms, spin-polarised): 52 s (256 k-points) and 82 s (8×8×8 k-mesh) on 16 vCPUs (Intel Xeon)."]}}